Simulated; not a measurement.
{"formula": "Sc6GeTe5", "space_group": "C2/m", "property": "surface energy and work function", "of": {"face": "(0 1 0)", "termination": "Te, with Te at 0.12 Å and 2 Sc at 0.29 Å beneath it as cut"}, "method": {"name": "r²SCAN on a slab", "program": "dft", "known_error": "In our r²SCAN tests, work functions were 0.2 eV too low on average and up to 0.7 (37 faces of 16 crystals), and five elements' mean surface energies within 21% of measurement; compounds' are untested."}, "notes": ["The surface stress is rough: in our test on one face of a metal, it went from 0.8 to 1.9 N/m with the mesh and the thickness.", "The cut breaks 16.6 Sc–Te (2.95 to 3.12 Å) bonds per nm², for the two new faces together.", "The slab is bare and stoichiometric. A learned potential (PET-OMat) chose its cut and starting positions, from which r²SCAN relaxed it. A reconstruction may have been missed, and no other thickness was tried.", "The values leave out spin–orbit coupling."], "values": {"surface_energy_J_per_m2": 0.64, "work_function_eV": 3.27, "tensile_surface_stress_averaged_over_directions_N_per_m": 1.1, "outer_atoms_move_out_from_slab_middle_A": {"Te": 0.08}}, "structure": {"cell": {"a": 7.162, "b": 12.394, "c": 7.142, "beta": 109.48}, "sites": [["Sc", "4i", 0.222, 0, 0.7648], ["Sc", "8j", 0.2266, 0.1512, 0.2292], ["Ge", "2a", 0, 0, 0], ["Te", "2d", 0, 0.5, 0.5], ["Te", "4g", 0, 0.335, 0], ["Te", "4h", 0, 0.1746, 0.5]], "relaxed_in": "r²SCAN", "starting_structure": "a calculated one from the Alexandria database", "slab": {"atoms": 24, "thickness_A": 12.4, "surface_cell": {"a": 7.16, "b": 7.14, "gamma": 109.5}}}, "ground_state": {"method": "r²SCAN", "program": "dft", "energy_above_hull_meV_per_atom": 14, "magnetic_order": "none"}, "run_times": {"this_property": ["The learned potential PET-OMat, first guess at the structure, which DFT may not use (12 atoms): 10 s on 4 vCPUs (AMD EPYC).", "The learned potential PET-OMat, screening and relaxations of candidate slabs, 3 runs (at most 112 atoms): from 47 s (1 face) to 4.2 min (17 faces) on 16 vCPUs (AMD EPYC), summing to 6.1 min.", "r²SCAN relaxation in a fixed cell, 2 runs (48 atoms, cell with vacuum, 5 steps): 45 s (15 k-points) and 51 s (16 k-points) on 16 vCPUs (AMD EPYC).", "r²SCAN relaxation in a fixed cell (24 atoms, 36 k-points, cell with vacuum, 5 steps): 2.0 min on 4 vCPUs (AMD EPYC 9R45).", "r²SCAN single point, 3 runs: from 1.9 min (12 atoms, 690 k-points) to 7.2 min (48 atoms, 35 k-points, cell with vacuum) on 4 vCPUs (Intel Xeon), summing to 13 min.", "r²SCAN single point, 3 runs: from 63 s (48 atoms, 30 k-points, cell with vacuum) to 2.7 min (12 atoms, 805 k-points) on 16 vCPUs, summing to 5.2 min.", "Together these used 4.4 vCPU-hours.", "These runs were for 3 cuts of its faces together."]}}